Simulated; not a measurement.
{"formula": "BaMo3O10", "space_group": "P2_1/c", "property": "band gap", "method": {"name": "HSE06, without phonons or spin–orbit coupling, but for the values that name the coupling", "program": "dft", "known_error": "In our tests on 25 oxides of early transition metals to which it gave 2 to 4 eV, HSE06 missed the measured gap, mostly an edge of absorption, by 0.4 eV on average, and was usually too wide."}, "notes": ["Coordinates of k are in the reciprocal axes of the conventional cell."], "structure": {"cell": {"a": 7.063, "b": 7.571, "c": 15.136, "beta": 106.34}, "sites": [["Ba", "4e", 0.1779, 0.1276, 0.3165], ["Mo", "4e", 0.2817, 0.1371, 0.6002], ["Mo", "4e", 0.3296, 0.6474, 0.6348], ["Mo", "4e", 0.3479, 0.6276, 0.4148], ["O", "4e", 0.1068, 0.1468, 0.6607], ["O", "4e", 0.111, 0.6113, 0.6617], ["O", "4e", 0.1464, 0.1297, 0.4877], ["O", "4e", 0.189, 0.6153, 0.3066], ["O", "4e", 0.1961, 0.636, 0.4909], ["O", "4e", 0.3439, 0.6127, 0.1195], ["O", "4e", 0.3663, 0.1205, 0.1149], ["O", "4e", 0.4318, 0.1128, 0.929], ["O", "4e", 0.4332, 0.6394, 0.9157], ["O", "4e", 0.4953, 0.135, 0.7577]], "relaxed_in": "r²SCAN", "starting_structure": "a calculated one from the Materials Project"}, "values": {"band_gap_eV": 3.77, "gap_type": "indirect", "valence_top_at": "zone-boundary point k = (0.5, 0, 0)", "conduction_bottom_at": "Γ", "least_direct_gap_eV": 3.81, "least_direct_gap_at": "Γ", "band_gap_with_spin_orbit_eV": 3.77}, "ground_state": {"method": "r²SCAN", "program": "dft", "energy_above_hull_meV_per_atom": 6, "band_gap_eV": 2.75, "magnetic_order": "none"}, "notes_on_the_results": {"notes": ["Spin–orbit coupling doesn't change the gap in r²SCAN on this structure, and so is taken not to change HSE06's.", "The remaining notes are on the crystal's structure and ground state.", "The crystal's relaxation began in space group P2_1 with 56 atoms in the primitive cell, and ended within 0.03 Å of the higher symmetry of space group P2_1/c."]}, "run_times": {"this_property": ["HSE06 single point with band energies (56 atoms, 18 k-points, bands at 2 k-points): 83 s on 32 vCPUs (AMD EPYC).", "r²SCAN+SOC single point with band energies (56 atoms, 18 k-points, with a search for the band edges over many further k-points): 91 s on 16 vCPUs (AMD EPYC).", "Together these used 69 vCPU-minutes.", "Of these, the runs added for a study of the band edges with spin–orbit coupling (methods run: r²SCAN+SOC) used 24 vCPU-minutes.", "A calculation may also rest on runs that weren't added for it."]}}